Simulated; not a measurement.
{"formula": "Cd5SeS4", "space_group": "R3m", "property": "point defect", "of": {"defect": "S on Cd's site", "site": ["Cd", "3a", 0, 0, 0.7976]}, "method": {"name": "HSE06 supercell at one k-point, with the atoms held where r²SCAN+rVV10 left them after a search in PBEsol, and corrected for its size", "program": "VASP 6.6.1, with our DFT code for the band gap and the permittivities, and pydefect 0.10.1 for the correction", "known_error": "This sort of defect wasn't checked systematically, but donors' levels deeper than 0.1 eV were 0.3 eV from measured ones on average, and anion vacancies' 0.5 eV."}, "notes": ["The remaining notes are on the crystal's structure and ground state.", "The gap in r²SCAN+rVV10 is typically 20 to 30% too narrow, by our tests."], "caution": "Some of these results are doubtful; see the notes after them.", "structure": {"cell": {"a": 4.171, "c": 51.133}, "sites": [["Cd", "3a", 0, 0, 0], ["Cd", "3a", 0, 0, 0.1965], ["Cd", "3a", 0, 0, 0.3987], ["Cd", "3a", 0, 0, 0.5955], ["Cd", "3a", 0, 0, 0.7976], ["Se", "3a", 0, 0, 0.6471], ["S", "3a", 0, 0, 0.0494], ["S", "3a", 0, 0, 0.2461], ["S", "3a", 0, 0, 0.4483], ["S", "3a", 0, 0, 0.8472]], "relaxed_in": "r²SCAN+rVV10", "starting_structure": "a calculated one from the Alexandria database"}, "values": {"host_band_gap_eV": 1.71, "stable_charges": [1, 0, -1, -2], "further_charges_may_be_stable": true, "transition_levels": [{"charges": "+1/0", "above_valence_band_eV": 0.45, "below_conduction_band_eV": 1.26}, {"charges": "0/-1", "above_valence_band_eV": 1.49, "below_conduction_band_eV": 0.23}, {"charges": "-1/-2", "above_valence_band_eV": 1.68, "below_conduction_band_eV": 0.04}]}, "ground_state": {"method": "r²SCAN+rVV10", "program": "our DFT code", "energy_above_hull_meV_per_atom": 7, "magnetic_order": "none"}, "notes_on_the_results": {"notes": ["Charges from +4 to −2 were calculated, in a supercell of 70 atoms whose images lie 11.0 Å apart. There, at one k-point, VASP relaxed 27 defect structures with PBEsol, and then, with r²SCAN+rVV10, the best at each charge that the defect held. A relaxation stops, often at its first step in the second functional, once it is predicted to gain under 4 meV more in the first or 8 meV in the second, and that gain is counted. One that runs out of steps may have up to 50 meV left. The size correction (after Kumagai and Oba) uses a static permittivity of 9.1 to 9.2 by axis. Of three sites it is on the one that is lowest at a charge of +4, by 0.14 and 0.41 eV in PBEsol. Its other charges were started only there, and on another site its levels may differ. Of the five sites that Cd has, only three were calculated.", "VASP then ran HSE06 on five of the defect's structures and on the perfect cell, with the atoms held. Those are the states that were stable in r²SCAN or might become so, and the hybrid hasn't tested any other charge. The valence-band top is the perfect cell's highest level, moved by r²SCAN's step from its k-point to the true top, and the gap of 1.7 eV is HSE06's by our DFT code.", "As the Fermi level rises through the gap, the defect's charge seems to go from +1 to 0, then −1, then −2. (+1/0) lies 0.45 eV above the valence-band top and 1.26 eV below the conduction-band bottom. (0/−1) lies 1.49 eV above the valence-band top and 0.23 eV below the conduction-band bottom. (−1/−2) lies 1.68 eV above the valence-band top and 0.04 eV below the conduction-band bottom.", "Counting from the valence-band top, the study from r²SCAN+rVV10's energies, in the same gap, has (+1/0) at 0.38 eV; (0/−1) at 1.33 eV; (−1/−2) at 1.54 eV.", "At a charge of +1, with one unpaired electron and 79% of the atoms' spin on three S, it has 2 S at 2.09 Å, where Cd had 4 S at 2.54 Å, and lies 0.5 Å off the site. At a charge of 0, it has 3 S at 2.19 to 2.69 Å, where Cd had 4 S at 2.54 Å, and lies 0.9 Å off the site. At a charge of −1, with one unpaired electron and 63% of the atoms' spin on one S, it has 1 S at 2.08 Å, where Cd had 4 S at 2.54 Å, and lies 1.2 Å off the site. At a charge of −2, it has 1 S at 2.17 Å and 2 Cd at 2.58 to 2.64 Å, where Cd had 4 S at 2.54 Å, and lies 1.9 Å off the site, and one S atom has moved 1.2 Å away from the defect's site.", "So near the conduction-band bottom, and at so high a charge, (−1/−2) may not lie in the gap at all, given the error of the correction for the cell's size.", "Places off the site weren't searched at a charge of +4, and so small an ion may lie lower at one. Only the nearest neighbours are listed, so longer bonds may be left out.", "The study in r²SCAN has these doubts, which the hybrid hasn't tested. A separate search, for the crystal's doping limits, found this defect lower, with a formation energy at the valence-band top of 1.50 eV at a charge of +2 and 1.53 eV at +1, though perhaps on another site. So a stable charge or a level may be missing or wrong here.", "The charge −1 is stable by only 0.09 eV, which is within this method's error, so it may not be stable at all. The level (−1/−2) lies so near the conduction-band bottom that the charge −2 may not be stable."]}, "run_times": {"this_property": ["Our DFT code, r²SCAN single point, 2 runs (10 atoms): 5 s (49 k-points) and 12 s (196 k-points) on 4 vCPUs (Intel Xeon).", "Our DFT code, r²SCAN single point with band energies, 3 runs (10 atoms): from 11 s (100 k-points, bands at 4 k-points) to 26 s (49 k-points, bands at 3 k-points) on 4 vCPUs (Intel Xeon), summing to 53 s.", "Our DFT code, HSE06 single point (10 atoms, 100 k-points): 60 s on 16 vCPUs (Intel Xeon).", "Our DFT code, r²SCAN DFPT Γ-point phonons, permittivity and Born charges with their ground state (10 atoms, 121 k-points, 864-point k-mesh for the field's response in a reduced basis): 24 min on 16 vCPUs (Intel Xeon).", "pydefect, finite-size charge corrections, 29 runs: 2 to 4 s each on 4 vCPUs, summing to 76 s.", "Its runs, timed or not, include those on the perfect crystal, and the semilocal search for the defect's structures."]}}